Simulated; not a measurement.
{"formula": "SrLaCuS3", "space_group": "Pnma", "property": "elastic stiffness", "method": {"name": "r²SCAN, from the stresses under strains of about 1% with the atoms relaxed, at 0 K", "program": "dft", "known_error": "In our tests of r²SCAN on semiconductors and insulators without moments, the bulk modulus was typically 6% from the measured one (167 crystals), and the shear modulus 4%, mostly too high (57)."}, "notes": ["The constants are the independent ones, in Voigt's notation, with x along a and y in the plane of a and b.", "The first three moduli are a polycrystal's, as Hill's means of Reuss's and Voigt's bounds, and they give the sound speeds and the Debye temperature. The hydrostatic bulk modulus is a single crystal's, in the limit of zero pressure. The minimum conductivity is Cahill's estimate of what vibrations alone would carry in the same solid fully disordered, at high temperature, and isn't the crystal's.", "An elastically stable crystal can still have unstable vibrations.", "The remaining notes are on the crystal's structure and ground state.", "r²SCAN puts Cu's and Ag's filled d levels too high, so such a compound's gap is typically 0.6 to 1.1 eV too narrow, and can close."], "caution": "The crystal's structure or ground state is in some doubt; see the notes after the results.", "structure": {"cell": {"a": 11.231, "b": 4.118, "c": 11.628}, "sites": [["Sr", "4c", 0.1804, 0.25, 0.0088], ["La", "4c", 0.0114, 0.25, 0.6826], ["Cu", "4c", 0.2549, 0.25, 0.2893], ["S", "4c", 0.1173, 0.25, 0.4415], ["S", "4c", 0.2768, 0.25, 0.6967], ["S", "4c", 0.4476, 0.25, 0.3592]], "relaxed_in": "r²SCAN", "starting_structure": "a calculated one from the Materials Project"}, "values": {"bulk_modulus_GPa": 68.2, "shear_modulus_GPa": 37.5, "young_modulus_GPa": 95.1, "poisson_ratio": 0.27, "elastically_stable": true, "elastic_constants_GPa": {"C11": 124, "C12": 33.4, "C13": 50.4, "C22": 124, "C23": 47.1, "C33": 104, "C44": 40.4, "C55": 43.6, "C66": 32.9}, "density_g_per_cm3": 4.77, "hydrostatic_bulk_modulus_GPa": 68.2, "bulk_modulus_bounds_GPa": [68.2, 68.2], "shear_modulus_bounds_GPa": [36.9, 38.1], "universal_anisotropy_index": 0.16, "bulk_over_shear_modulus": 1.82, "young_moduli_along_x_y_z_GPa": [98.8, 101, 73.6], "linear_compressibilities_along_x_y_z_per_TPa": [4.64, 4.86, 5.18], "longitudinal_sound_speed_km_per_s": 4.98, "transverse_sound_speed_km_per_s": 2.8, "mean_sound_speed_km_per_s": 3.12, "debye_temperature_K": 329, "minimum_lattice_thermal_conductivity_W_per_m_K": 0.74}, "ground_state": {"method": "r²SCAN", "program": "dft", "energy_above_hull_meV_per_atom": 0, "magnetic_order": "none"}, "notes_on_the_results": {"notes": ["The remaining notes are on the crystal's structure and ground state.", "Learned potentials relaxed some other structures of this formula and put them higher, and DFT didn't calculate them, so one may still be lower."]}, "run_times": {"this_property": ["r²SCAN relaxation in a fixed cell for the elastic constants, 6 runs (24 atoms, 40 k-points): from 23 s (2 steps) to 1.8 min (4 steps) on 4 vCPUs, summing to 6.8 min.", "r²SCAN relaxation in a fixed cell for the elastic constants (24 atoms, 40 k-points, 4 steps): 28 s on 16 vCPUs (AMD EPYC).", "Together these used 35 vCPU-minutes."]}}